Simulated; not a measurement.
{"series": "Ti–Ti pairs in conductors", "what_changes": "the host", "about": "These values are gathered from the members' own records, and the series may have further members that aren't given here. A pair of members is compared in the methods that have both. The methods disagree on it if two put it in opposite orders, each by more than any stated margin, and it's otherwise too close to tell if one is within that margin. Signs are counted likewise. A percentage is null where the mean size is within the margin. Agreement between methods doesn't show that they're right.", "quantities": [{"quantity": "the greatest binding energy among the forms calculated, positive where the two attract, in eV", "methods_and_checks": [{"for": ["Al, with Ti (in place of Al)"], "about": "Plane-wave PAW DFT in VASP 6.6.1, at 0 K and with no zero-point energy, in one periodic supercell of the ideal crystal. The learned potential PET-MAD proposed starts, and r²SCAN relaxed them. PBEsol and RPBE are single points on those structures, scaled to each one's own volume, and might themselves prefer others. r²SCAN is corrected to a denser k-mesh, on which the other two ran self-consistently. All three share r²SCAN's correction for elastic images. Against five measured pairs of substitutional metals in Cu and Ag, r²SCAN's mean error is 0.03 eV (29%), and it missed our mark on their differences, so close members may be out of order. It binds six measured pairs with interstitial guests in Nb and Ta 8 to 80% too weakly, which met our mark for two interstitials, and missed it for an interstitial with a substitutional guest. Compounds haven't been checked. In three tests in Al and Cu, a larger cell moved r²SCAN's values by 0.001 to 0.08 eV (2 to 60%)."}, {"for": ["Cu, with Ti (in place of Cu)", "CuAl₂, with Ti (in place of Al)", "Ir, with Ti (in place of Ir)", "Mo, with Ti (in place of Mo)", "NiAl, with Ti (in place of Al)", "Rh, with Ti (in place of Rh)", "Ru, with Ti (in place of Ru)", "RuAl, with Ti (in place of Al)"], "about": "Plane-wave PAW DFT in VASP 6.6.1, at 0 K and with no zero-point energy, in one periodic supercell of the ideal crystal. The learned potential PET-MAD proposed starts, and r²SCAN relaxed them. PBEsol and RPBE are single points on those structures, scaled to each one's own volume, and might themselves prefer others. All three share r²SCAN's corrections for a denser k-mesh and for elastic images. Against five measured pairs of substitutional metals in Cu and Ag, r²SCAN's mean error is 0.03 eV (29%), and it missed our mark on their differences, so close members may be out of order. It binds six measured pairs with interstitial guests in Nb and Ta 8 to 80% too weakly, which met our mark for two interstitials, and missed it for an interstitial with a substitutional guest. Compounds haven't been checked. In three tests in Al and Cu, a larger cell moved r²SCAN's values by 0.001 to 0.08 eV (2 to 60%)."}, {"for": ["fcc-Co, with Ti (in place of Co)"], "about": "Plane-wave PAW DFT in VASP 6.6.1, at 0 K and with no zero-point energy, in one periodic supercell of the ideal crystal. The learned potential PET-MAD proposed starts, and r²SCAN relaxed them. PBEsol and RPBE are single points on those structures, scaled to each one's own volume, and might themselves prefer others. All three share r²SCAN's corrections for a denser k-mesh and for elastic images. Against five measured pairs of substitutional metals in Cu and Ag, r²SCAN's mean error is 0.03 eV (29%), and it missed our mark on their differences, so close members may be out of order. It binds six measured pairs with interstitial guests in Nb and Ta 8 to 80% too weakly, which met our mark for two interstitials, and missed it for an interstitial with a substitutional guest. Compounds haven't been checked. In three tests in Al and Cu, a larger cell moved r²SCAN's values by 0.001 to 0.08 eV (2 to 60%). r²SCAN overstates cobalt's moment, which may shift these energies. In this host it often binds close pairs with C or N far more strongly than the other two methods, by enough to change the sign."}], "members": [{"member": "Al, with Ti (in place of Al)", "note": "r²SCAN's are 3.85 Å apart.", "r²SCAN": 0.149, "PBEsol": 0.134, "RPBE": 0.129}, {"member": "Cu, with Ti (in place of Cu)", "note": "r²SCAN's are 4.40 Å apart. Its own record lists doubts.", "r²SCAN": 0.111, "PBEsol": 0.103, "RPBE": 0.116}, {"member": "CuAl₂, with Ti (in place of Al)", "note": "r²SCAN's are 2.92 Å apart. Its own record lists doubts.", "r²SCAN": 0.148, "PBEsol": 0.146, "RPBE": 0.123}, {"member": "Ir, with Ti (in place of Ir)", "note": "r²SCAN's are 3.81 Å apart. Its own record lists doubts.", "r²SCAN": -0.069, "PBEsol": -0.065, "RPBE": -0.065}, {"member": "Mo, with Ti (in place of Mo)", "note": "r²SCAN's are 5.24 Å apart.", "r²SCAN": -0.029, "PBEsol": -0.021, "RPBE": -0.019}, {"member": "NiAl, with Ti (in place of Al)", "note": "r²SCAN's are 4.04 Å apart. Its own record lists doubts.", "r²SCAN": 0.043, "PBEsol": 0.04, "RPBE": 0.037}, {"member": "Rh, with Ti (in place of Rh)", "note": "r²SCAN's are 3.78 Å apart. Its own record lists doubts.", "r²SCAN": -0.071, "PBEsol": -0.07, "RPBE": -0.068}, {"member": "Ru, with Ti (in place of Ru)", "note": "r²SCAN's are 5.06 Å apart.", "r²SCAN": -0.012, "PBEsol": -0.005, "RPBE": -0.008}, {"member": "RuAl, with Ti (in place of Al)", "note": "r²SCAN's are 4.24 Å apart.", "r²SCAN": -0.033, "PBEsol": -0.031, "RPBE": -0.03}, {"member": "fcc-Co, with Ti (in place of Co)", "note": "r²SCAN's are 3.44 Å apart. Its own record lists doubts.", "r²SCAN": 0.101, "PBEsol": 0.052, "RPBE": 0.064}], "agreement": {"margin": 0.02, "all methods": {"on_each_member's_sign": {"agree": 8, "disagree": 0, "too_close_to_tell": 2}, "on_each_pair's_order": {"agree": 37, "disagree": 0, "too_close_to_tell": 8}}, "PBEsol against r²SCAN": {"on_each_member's_sign": {"agree": 9, "disagree": 0, "too_close_to_tell": 1}, "on_each_pair's_order": {"agree": 39, "disagree": 0, "too_close_to_tell": 6}, "mean_difference": -0.0055, "mean_absolute_difference_as_percent_of_the_mean_size": 12.9, "mean_absolute_difference_in_changes_between_members_as_percent_of_their_mean_size": 16.0}, "RPBE against r²SCAN": {"on_each_member's_sign": {"agree": 8, "disagree": 0, "too_close_to_tell": 2}, "on_each_pair's_order": {"agree": 38, "disagree": 0, "too_close_to_tell": 7}, "mean_difference": -0.0059, "mean_absolute_difference_as_percent_of_the_mean_size": 15.3, "mean_absolute_difference_in_changes_between_members_as_percent_of_their_mean_size": 16.8}}}, {"quantity": "the binding energy of the closest form calculated (r²SCAN's lowest of any within 0.15 Å of the least distance), positive where the two attract, in eV", "methods_and_checks": [{"for": ["Al, with Ti (in place of Al)"], "about": "Plane-wave PAW DFT in VASP 6.6.1, at 0 K and with no zero-point energy, in one periodic supercell of the ideal crystal. The learned potential PET-MAD proposed starts, and r²SCAN relaxed them. PBEsol and RPBE are single points on those structures, scaled to each one's own volume, and might themselves prefer others. r²SCAN is corrected to a denser k-mesh, on which the other two ran self-consistently. All three share r²SCAN's correction for elastic images. Against five measured pairs of substitutional metals in Cu and Ag, r²SCAN's mean error is 0.03 eV (29%), and it missed our mark on their differences, so close members may be out of order. It binds six measured pairs with interstitial guests in Nb and Ta 8 to 80% too weakly, which met our mark for two interstitials, and missed it for an interstitial with a substitutional guest. Compounds haven't been checked. In three tests in Al and Cu, a larger cell moved r²SCAN's values by 0.001 to 0.08 eV (2 to 60%)."}, {"for": ["Cu, with Ti (in place of Cu)", "CuAl₂, with Ti (in place of Al)", "Ir, with Ti (in place of Ir)", "Mo, with Ti (in place of Mo)", "NiAl, with Ti (in place of Al)", "Rh, with Ti (in place of Rh)", "Ru, with Ti (in place of Ru)", "RuAl, with Ti (in place of Al)"], "about": "Plane-wave PAW DFT in VASP 6.6.1, at 0 K and with no zero-point energy, in one periodic supercell of the ideal crystal. The learned potential PET-MAD proposed starts, and r²SCAN relaxed them. PBEsol and RPBE are single points on those structures, scaled to each one's own volume, and might themselves prefer others. All three share r²SCAN's corrections for a denser k-mesh and for elastic images. Against five measured pairs of substitutional metals in Cu and Ag, r²SCAN's mean error is 0.03 eV (29%), and it missed our mark on their differences, so close members may be out of order. It binds six measured pairs with interstitial guests in Nb and Ta 8 to 80% too weakly, which met our mark for two interstitials, and missed it for an interstitial with a substitutional guest. Compounds haven't been checked. In three tests in Al and Cu, a larger cell moved r²SCAN's values by 0.001 to 0.08 eV (2 to 60%)."}, {"for": ["fcc-Co, with Ti (in place of Co)"], "about": "Plane-wave PAW DFT in VASP 6.6.1, at 0 K and with no zero-point energy, in one periodic supercell of the ideal crystal. The learned potential PET-MAD proposed starts, and r²SCAN relaxed them. PBEsol and RPBE are single points on those structures, scaled to each one's own volume, and might themselves prefer others. All three share r²SCAN's corrections for a denser k-mesh and for elastic images. Against five measured pairs of substitutional metals in Cu and Ag, r²SCAN's mean error is 0.03 eV (29%), and it missed our mark on their differences, so close members may be out of order. It binds six measured pairs with interstitial guests in Nb and Ta 8 to 80% too weakly, which met our mark for two interstitials, and missed it for an interstitial with a substitutional guest. Compounds haven't been checked. In three tests in Al and Cu, a larger cell moved r²SCAN's values by 0.001 to 0.08 eV (2 to 60%). r²SCAN overstates cobalt's moment, which may shift these energies. In this host it often binds close pairs with C or N far more strongly than the other two methods, by enough to change the sign."}], "members": [{"member": "Al, with Ti (in place of Al)", "note": "r²SCAN's are 2.86 Å apart.", "r²SCAN": -0.167, "PBEsol": -0.16, "RPBE": -0.158}, {"member": "Cu, with Ti (in place of Cu)", "note": "r²SCAN's are 2.71 Å apart. Its own record lists doubts.", "r²SCAN": -0.078, "PBEsol": -0.144, "RPBE": -0.034}, {"member": "CuAl₂, with Ti (in place of Al)", "note": "r²SCAN's are 2.72 Å apart. Its own record lists doubts.", "r²SCAN": -0.071, "PBEsol": -0.017, "RPBE": -0.053}, {"member": "Ir, with Ti (in place of Ir)", "note": "r²SCAN's are 2.86 Å apart. Its own record lists doubts.", "r²SCAN": -0.487, "PBEsol": -0.46, "RPBE": -0.441}, {"member": "Mo, with Ti (in place of Mo)", "note": "r²SCAN's are 2.79 Å apart.", "r²SCAN": -0.235, "PBEsol": -0.212, "RPBE": -0.205}, {"member": "NiAl, with Ti (in place of Al)", "note": "r²SCAN's are 2.95 Å apart. Its own record lists doubts.", "r²SCAN": -0.201, "PBEsol": -0.183, "RPBE": -0.183}, {"member": "Rh, with Ti (in place of Rh)", "note": "r²SCAN's are 2.89 Å apart. Its own record lists doubts.", "r²SCAN": -0.39, "PBEsol": -0.372, "RPBE": -0.35}, {"member": "Ru, with Ti (in place of Ru)", "note": "r²SCAN's are 2.81 Å apart.", "r²SCAN": -0.263, "PBEsol": -0.255, "RPBE": -0.246}, {"member": "RuAl, with Ti (in place of Al)", "note": "r²SCAN's are 3.06 Å apart.", "r²SCAN": -0.102, "PBEsol": -0.089, "RPBE": -0.091}, {"member": "fcc-Co, with Ti (in place of Co)", "note": "r²SCAN's are 2.70 Å apart. Its own record lists doubts.", "r²SCAN": -0.273, "PBEsol": -0.304, "RPBE": -0.245}], "agreement": {"margin": 0.02, "all methods": {"on_each_member's_sign": {"agree": 9, "disagree": 0, "too_close_to_tell": 1}, "on_each_pair's_order": {"agree": 41, "disagree": 1, "too_close_to_tell": 3}}, "PBEsol against r²SCAN": {"on_each_member's_sign": {"agree": 9, "disagree": 0, "too_close_to_tell": 1}, "on_each_pair's_order": {"agree": 41, "disagree": 1, "too_close_to_tell": 3}, "mean_difference": 0.0071, "mean_absolute_difference_as_percent_of_the_mean_size": 11.7, "mean_absolute_difference_in_changes_between_members_as_percent_of_their_mean_size": 22.5}, "RPBE against r²SCAN": {"on_each_member's_sign": {"agree": 10, "disagree": 0}, "on_each_pair's_order": {"agree": 43, "disagree": 0, "too_close_to_tell": 2}, "mean_difference": 0.0261, "mean_absolute_difference_as_percent_of_the_mean_size": 11.5, "mean_absolute_difference_in_changes_between_members_as_percent_of_their_mean_size": 10.2}}}]}